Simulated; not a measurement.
{"formula": "Hf6Rh7Ga16", "space_group": "Fm-3m", "property": "electric field gradients and quadrupole couplings", "method": {"name": "r²SCAN", "program": "dft", "known_error": "In our tests on 74 crystals, 83 quadrupole couplings of various elements lay typically 10% from the measured ones, and within 25% four times in five, though small ones can be far off."}, "notes": ["The gradients are for atoms at rest. Vzz is the tensor's principal value of largest size. A coupling is the size of eQVzz/h, for the isotope's tabulated quadrupole moment Q (Stone, IAEA, INDC(NDS)-0833, 2021). A site's number counts its element's sites in the structure's order.", "Spin–orbit coupling is left out, which can move the gradients at and beside Hf. In our tests it moved some heavy elements' by next to nothing, and Bi's in Bi₂Se₃ by over half."], "caution": "Some of these results are doubtful; see the notes after them.", "values": {"sites": {"Hf": {"Vzz_1e21_V_per_m2": 19.1, "asymmetry": 0.0, "isotope": "177Hf", "quadrupole_coupling_size_MHz": 1558, "highest_NQR_line_MHz": 334}, "Rh1": {"Vzz_1e21_V_per_m2": 0.0}, "Rh2": {"Vzz_1e21_V_per_m2": -6.68, "asymmetry": 0.15}, "Ga1": {"Vzz_1e21_V_per_m2": 1.63, "asymmetry": 0.0, "Vzz_axis": "along ⟨111⟩ (towards a neighbouring Rh)", "isotope": "69Ga", "quadrupole_coupling_size_MHz": 6.76, "highest_NQR_line_MHz": 3.38}, "Ga2": {"Vzz_1e21_V_per_m2": 5.09, "asymmetry": 0.0, "Vzz_axis": "along ⟨111⟩", "isotope": "69Ga", "quadrupole_coupling_size_MHz": 21.0, "highest_NQR_line_MHz": 10.5}}}, "structure": {"cell": {"a": 12.248}, "sites": [["Hf", "24e", 0.3091, 0, 0], ["Rh", "4a", 0, 0, 0], ["Rh", "24d", 0, 0.25, 0.25], ["Ga", "32f", 0.1224, 0.1224, 0.1224], ["Ga", "32f", 0.3442, 0.3442, 0.3442]], "relaxed_in": "r²SCAN", "starting_structure": "a calculated one from the Materials Project"}, "ground_state": {"method": "r²SCAN", "program": "dft", "energy_above_hull_meV_per_atom": 46, "magnetic_order": "none"}, "notes_on_the_results": {"notes": ["By Löwdin's projections, Ga1's p orbital along the axis of Vzz holds 0.69 electrons, and the two across it 0.76 each on average; Ga2's p orbital along the axis of Vzz holds 0.72 electrons, and the two across it 0.80 each on average. These counts move charge from anions to cations, so they compare only between sites with like neighbours, and to about 0.03 electron. In our tests an imbalance of under 0.2 electron followed the gradient poorly.", "At Hf and Rh2, a coarser mesh of k-points may change the gradient by up to a quarter, or by 0.04 × 10²¹ V/m² where it is small."]}, "run_times": {"this_property": ["r²SCAN single point with electric field gradients (29 atoms, 6×6×6 k-mesh): 19 s on 16 vCPUs (AMD EPYC).", "r²SCAN single point with electric field gradients (29 atoms, 5×5×5 k-mesh): 37 s on 4 vCPUs (AMD EPYC).", "r²SCAN single point (29 atoms, 6×6×6 k-mesh): 24 s on 16 vCPUs (AMD EPYC).", "Together these used 14 vCPU-minutes."]}}